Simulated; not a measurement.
{"formula": "BiCu3S3", "space_group": "P2_12_12_1", "property": "relaxed structure and ground state", "method": {"name": "optB86b-vdW", "program": "VASP 6.6.1", "in_general": "The crystal is relaxed with density functional theory in VASP, a plane-wave PAW code, using optB86b-vdW, a nonlocal van der Waals functional, with spin. DFT starts from a learned potential's guess (PET-MAD or PET-OMat) where that lies near the starting structure, and from the starting structure too where the guess goes far. A few collinear magnetic orders are tried wherever a moment survives, and the relaxation keeps the starting symmetry unless such an order lowers it. All this is at 0 K, for perfectly ordered crystals, without zero-point energy, spin–orbit coupling or a Hubbard U. VASP gives the energies, forces and stresses, and our own optimiser moves the atoms and the cell, with the stress corrected for the finite cutoff.", "caveats": ["Spin–orbit coupling, which is left out, may narrow or close this gap. In our tests on 266 insulators with bismuth, pooled over methods from PBE and r²SCAN to hybrids and G₀W₀, it took 0.45 eV off the gap in the median, and up to 1.7."]}, "structure": {"cell": {"a": 6.533, "b": 7.491, "c": 10.611}, "sites": [["Bi", "4a", 0.1197, 0.1687, 0.2604], ["Cu", "4a", 0.0163, 0.5511, 0.5449], ["Cu", "4a", 0.034, 0.1993, 0.6015], ["Cu", "4a", 0.1155, 0.3748, 0.9199], ["S", "4a", 0.104, 0.809, 0.4247], ["S", "4a", 0.1181, 0.8247, 0.0705], ["S", "4a", 0.1339, 0.5486, 0.7451]], "relaxed_in": "optB86b-vdW", "starting_structure": "a measured one from the Crystallography Open Database", "before_relaxation": {"space_group": "P2_12_12_1", "cell": {"a": 6.716, "b": 7.723, "c": 10.395}, "sites": [["Bi", "4a", 0.1286, 0.1972, 0.256], ["Cu", "4a", 0.0263, 0.5573, 0.5356], ["Cu", "4a", 0.0784, 0.1904, 0.6047], ["Cu", "4a", 0.1376, 0.3518, 0.9017], ["S", "4a", 0.0862, 0.8214, 0.4305], ["S", "4a", 0.0922, 0.8177, 0.0633], ["S", "4a", 0.1092, 0.5542, 0.7462]]}}, "values": {"volume_Å3_per_atom": 18.55, "density_g_per_cm3": 6.34, "formation_energy_eV_per_atom": -0.246, "band_gap_eV": 0.62, "least_direct_gap_eV": 0.88, "magnetic_order": "none"}, "measured": ["Measured at an unlisted temperature: a = 6.716 Å, b = 7.723 Å and c = 10.395 Å (Kocman and Nuffield, Acta Crystallographica B, 1973; COD 9007578). The relaxed volume is 3.7% smaller. In the measured cell, the relaxed fractional coordinates put the farthest atom 0.31 Å from its measured place. One Bi atom's 3 nearest S in the measured crystal lie at a mean of 2.59 Å, and in the relaxed one the same atoms lie at a mean of 2.66 Å. Either the calculation or the measurement may be at fault, since published coordinates are often much less sure than the cell."], "notes_on_the_results": {"notes": ["Relaxed BiCu₃S₃: space group P2_12_12_1, 28 atoms in the primitive cell, 18.55 Å³ per atom, 6.34 g/cm³", "Neighbours: Bi has 5 S (3 at 2.65 to 2.66 and 2 at 3.21 to 3.27 Å) and 1 Cu at 3.23 Å [1 more S at 3.57 Å]. Cu1 has 4 S (3 at 2.26 to 2.39 and 1 at 2.91 Å) and 3 Cu (1 at 2.60, 1 at 2.71 and 1 at 2.80 Å) [CuS₄, with angles of 88 to 129°]. Cu2 has 4 S (3 at 2.26 to 2.30 and 1 at 3.10 Å), 2 Cu at 2.63 and 2.71 Å and 1 Bi at 3.23 Å [CuS₄, with angles of 86 to 125°; 1 more S at 3.50 Å]. Cu3 has 3 S (1 at 2.24, 1 at 2.27 and 1 at 2.29 Å) and 3 Cu (1 at 2.60, 1 at 2.63 and 1 at 2.80 Å). S1 has 4 Cu (3 at 2.24 to 2.39 and 1 at 2.91 Å) and 2 Bi at 2.66 and 3.21 Å. S2 has 3 Cu (1 at 2.27, 1 at 2.28 and 1 at 2.30 Å) and 2 Bi at 2.65 and 3.27 Å. S3 has 4 Cu (2 at 2.26, 1 at 2.27 and 1 at 3.10 Å) and 1 Bi at 2.66 Å.", "DFT ends in this structure from the starting structure. From a learned potential's guess it ends with 24 of the 28 atoms over 0.15 Å from their places here, by up to 0.40 Å for Cu, in a cell that is strained by up to 4%. That is 64 meV higher for all 28 atoms together.", "Formation energy: −0.246 eV per atom, from rhombohedral Bi (space group R-3m), fcc Cu (space group Fm-3m) and orthorhombic S₈ (space group Fddd).", "Magnetism: no moments survive from a start with parallel spins.", "Band gap (optB86b-vdW): 0.62 eV, indirect, from a point near k = (0, 0.27, 0) to a point near k = (0.5, 0.13, 0.5). The least direct gap is 0.88 eV, at a point near k = (0, 0.3, 0). Spin–orbit coupling, which is left out, may narrow or close this gap. In our tests on 266 insulators with bismuth, pooled over methods from PBE and r²SCAN to hybrids and G₀W₀, it took 0.45 eV off the gap in the median, and up to 1.7. Here k is in the reciprocal axes of the conventional cell."]}, "run_times": {"this_calculation": ["The learned potential PET-MAD, first guess at the structure, which DFT may not use (28 atoms): 15 s on 4 vCPUs (Intel Xeon).", "VASP, optB86b-vdW single point, 7 runs (28 atoms): from 2.4 min (36 k-points) to 6.3 min (64 k-points) on 32 vCPUs, summing to 24 min.", "The learned potential PET-OMat, finite-difference Hessian to precondition DFT's relaxation, 3 runs (28 atoms): 12 to 17 s each on 4 vCPUs (AMD EPYC), summing to 43 s.", "VASP, optB86b-vdW relaxation, 3 runs (28 atoms): from 13 min (24 k-points, 6 steps) to 20 min (24 k-points, 8 steps) on 32 vCPUs, summing to 46 min.", "VASP, optB86b-vdW single point with band energies (28 atoms, 36 k-points, bands at 133 k-points): 17 min on 32 vCPUs (AMD EPYC).", "Together these used 47 vCPU-hours."]}}